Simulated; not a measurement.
{"formula": "AgRhF4", "space_group": "P2_1/c", "property": "band gap", "method": {"name": "HSE06, without phonons or spin–orbit coupling, but for the values that name the coupling", "program": "dft"}, "notes": ["Coordinates of k are in the reciprocal axes of the conventional cell."], "structure": {"cell": {"a": 6.086, "b": 4.974, "c": 5.222, "beta": 95.63}, "sites": [["Ag", "2a", 0, 0, 0], ["Rh", "2d", 0.5, 0, 0.5], ["F", "4e", 0.1963, 0.1244, 0.4009], ["F", "4e", 0.3928, 0.6674, 0.3118]], "relaxed_in": "r²SCAN", "starting_structure": "a guess, made by putting other elements into another crystal's structure, and relaxing or resizing it with learned potentials"}, "values": {"band_gap_eV": 2.28, "gap_type": "indirect", "valence_top_at": "Γ", "conduction_bottom_at": "zone-boundary point k = (0.5, 0, 0)", "least_direct_gap_eV": 2.32, "least_direct_gap_at": "Γ", "band_gap_with_spin_orbit_eV": 2.27}, "ground_state": {"method": "r²SCAN", "program": "dft", "energy_above_hull_meV_per_atom": 4, "band_gap_eV": 0.84, "magnetic_order": "none"}, "notes_on_the_results": {"notes": ["The gap with spin–orbit coupling is HSE06's, less the 0.01 eV that the coupling takes from the gap in r²SCAN on this structure."], "on_the_method": {"known_error": "In our tests on 13 compounds of Ru, Rh or Os without moments, to which it gave under 2.3 eV, HSE06's gap was always wider than the measured one, by 0.35 eV on average."}}, "run_times": {"this_property": ["HSE06 single point with band energies (12 atoms, 90 k-points, bands at 6 k-points): 23 s on 16 vCPUs (AMD EPYC).", "r²SCAN+SOC single point with band energies (12 atoms, 90 k-points, with a search for the band edges over many further k-points): 12 s on 16 vCPUs (AMD EPYC).", "Together these used 9.3 vCPU-minutes.", "Of these, the runs added for a study of the band edges with spin–orbit coupling (methods run: r²SCAN+SOC) used 3.2 vCPU-minutes.", "A calculation may also rest on runs that weren't added for it."]}}